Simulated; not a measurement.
{"formula": "RbVO2(SO4)", "space_group": "P2_12_12_1", "property": "second-order optical susceptibility", "method": {"name": "r²SCAN perturbation theory to third order, for the electrons at low frequency with the ions held", "program": "The DFT code, with our own scripts for the figures over directions", "known_error": "In our tests on 17 crystals with gaps over 1.5 eV in r²SCAN, a main entry was typically 15% from the one measured with infrared light and at worst 3 times it, in NaNO₂, and small entries were far rougher."}, "notes": ["The response has local fields but no excitons, and keeps r²SCAN's own gap, which is about 2.0 eV on its k-mesh, though a mesh can miss the band edges.", "d is half of χ⁽²⁾, in Voigt's notation with x, y and z along a, b and c. Symmetry, and Kleinman's at low frequency, gives the entries that aren't listed, and all change sign in the inverted crystal.", "A powder's d is Kurtz and Perry's root mean square over orientations, which ignores phase matching. The largest d is a size, without its sign.", "Miller's ratio is the powder's d over the cube of the mean linear susceptibility.", "The remaining notes are on the crystal's structure and ground state.", "The gap in r²SCAN is typically 20 to 30% too narrow, by our tests."], "structure": {"cell": {"a": 5.52, "b": 8.927, "c": 10.956}, "sites": [["Rb", "4a", -0.0065, 0.1887, 0.3481], ["V", "4a", 0.0391, 0.1517, 0.9433], ["S", "4a", 0.0193, 0.5487, 0.7849], ["O", "4a", 0.047, 0.3891, 0.8029], ["O", "4a", 0.0335, 0.6387, 0.894], ["O", "4a", 0.0401, 0.9996, 0.0181], ["O", "4a", 0.1763, 0.7625, 0.4836], ["O", "4a", 0.2024, 0.6028, 0.6893], ["O", "4a", 0.2107, 0.0823, 0.7872]], "relaxed_in": "r²SCAN", "starting_structure": "a calculated one from the Materials Project"}, "values": {"powder_d_pm_per_V": 0.5, "largest_d_with_pump_and_harmonic_polarised_alike_pm_per_V": 0.69, "light_polarised_for_that_d": "at θ = 55° from z and φ = 45° from x", "d_pm_per_V": {"d14": -0.6}, "refractive_indices_for_light_polarised": {"along a": 1.87, "along b": 1.694, "along c": 1.719}, "miller_ratio_pm_per_V": 0.054}, "ground_state": {"method": "r²SCAN", "program": "dft", "energy_above_hull_meV_per_atom": 0, "magnetic_order": "none"}, "run_times": {"this_property": ["r²SCAN DFPT Raman tensors and χ⁽²⁾ with their ground state (36 atoms, 36 k-points, 112-point k-mesh for the density and further k-points of its own for the field's response): 17 min on 16 vCPUs (Intel Xeon)."]}}